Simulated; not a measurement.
{"formula": "CaCuSb", "space_group": "P-6m2", "property": "electric field gradients and quadrupole couplings", "method": {"name": "r²SCAN", "program": "dft", "known_error": "In our tests on 74 crystals, 83 quadrupole couplings of various elements lay typically 10% from the measured ones, and within 25% four times in five, though small ones can be far off."}, "notes": ["The gradients are for atoms at rest. Vzz is the tensor's principal value of largest size. A coupling is the size of eQVzz/h, for the isotope's tabulated quadrupole moment Q (Stone, IAEA, INDC(NDS)-0833, 2021). A site's number counts its element's sites in the structure's order.", "Spin–orbit coupling is left out, which can move the gradients at and beside Sb. In our tests it moved some heavy elements' by next to nothing, and Bi's in Bi₂Se₃ by over half."], "structure": {"cell": {"a": 4.413, "c": 12.551}, "sites": [["Ca", "1a", 0, 0, 0], ["Ca", "2g", 0, 0, 0.3351], ["Cu", "1d", "1/3", "2/3", 0.5], ["Cu", "2i", "2/3", "1/3", 0.1649], ["Sb", "1f", "2/3", "1/3", 0.5], ["Sb", "2h", "1/3", "2/3", 0.1714]], "relaxed_in": "r²SCAN", "starting_structure": "a calculated one from the Alexandria database"}, "values": {"sites": {"Ca1": {"Vzz_1e21_V_per_m2": -0.73, "asymmetry": 0.0, "isotope": "43Ca", "quadrupole_coupling_size_MHz": 0.723, "highest_NQR_line_MHz": 0.155}, "Ca2": {"Vzz_1e21_V_per_m2": -0.08, "asymmetry": 0.0, "isotope": "43Ca", "quadrupole_coupling_size_MHz": 0.078, "highest_NQR_line_MHz": 0.017}, "Cu1": {"Vzz_1e21_V_per_m2": 7.08, "asymmetry": 0.0, "Vzz_axis": "along c", "isotope": "63Cu", "quadrupole_coupling_size_MHz": 37.7, "highest_NQR_line_MHz": 18.8}, "Cu2": {"Vzz_1e21_V_per_m2": 7.78, "asymmetry": 0.0, "Vzz_axis": "along c", "isotope": "63Cu", "quadrupole_coupling_size_MHz": 41.4, "highest_NQR_line_MHz": 20.7}, "Sb1": {"Vzz_1e21_V_per_m2": -5.23, "asymmetry": 0.0, "isotope": "121Sb", "quadrupole_coupling_size_MHz": 68.6, "highest_NQR_line_MHz": 20.6}, "Sb2": {"Vzz_1e21_V_per_m2": -4.89, "asymmetry": 0.0, "isotope": "121Sb", "quadrupole_coupling_size_MHz": 64.2, "highest_NQR_line_MHz": 19.3}}}, "ground_state": {"method": "r²SCAN", "program": "dft", "energy_above_hull_meV_per_atom": 18, "magnetic_order": "none"}, "notes_on_the_results": {"notes": ["By Löwdin's projections, Cu1's d orbitals hold 9.80 electrons, and dxy + dx²−y² − (dxz + dyz)/2 − dz² is −0.05, with z along the axis of Vzz; Cu2's d orbitals hold 9.80 electrons, and dxy + dx²−y² − (dxz + dyz)/2 − dz² is −0.03, with z along the axis of Vzz. These counts move charge from anions to cations, so they compare only between sites with like neighbours, and to about 0.03 electron. A positive imbalance makes Vzz more positive, but uneven p orbitals, which aren't counted, often outweigh it.", "At Ca1, Ca2, Sb1 and Sb2, a coarser mesh of k-points may change the gradient by up to a quarter, or by 0.04 × 10²¹ V/m² where it is small.", "The remaining notes are on the crystal's structure and ground state.", "The crystal lies 18 meV per atom above another structure of this formula, a measured one (COD 1540131) in space group P6_3/mmc."]}, "run_times": {"this_property": ["r²SCAN single point with electric field gradients (9 atoms, 2,527 k-points): 39 s on 16 vCPUs (Intel Xeon).", "r²SCAN single point with electric field gradients (9 atoms, 1,125 k-points): 96 s on 4 vCPUs (Intel Xeon).", "r²SCAN single point (9 atoms, 484 k-points): 46 s on 4 vCPUs (Intel Xeon).", "Together these used 20 vCPU-minutes."]}}